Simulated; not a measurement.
{"material": "amorphous Ge₃₂As₁₃Te₅₅", "family": "selector and phase-change alloys", "design": {"base": "Te", "second": "Ge", "second_percent": 32, "third": "As", "third_percent": 13, "fourth": null, "fourth_percent": 0}, "nominal_atomic_percent": {"As": 13.0, "Ge": 32.0, "Te": 55.0}, "method": "One cell of this glass, which learned potentials quenched from the melt and DFT then relaxed. One cell's values scatter about the glass's. The melts were cooled under a load, which was chosen to bring six trial glasses near their measured densities. So fast a quench leaves more disorder than a real glass has, and the composition may really crystallise or unmix. VASP then calculated the cells in r²SCAN+rVV10 at one k-point, without spin. A cell counts as relaxed if no force is over 0.15 eV/Å. A learned potential proposes how the ions follow a strain or a field, and directions in which it slides are pinned. That can leave one cell's modulus a fifth too high. The moduli are Voigt's averages, an upper bound. Neighbours are counted within 0.4 Å of the sum of their covalent radii but not across four-membered rings, and their means are over the atoms. The mean bond length averages each kind of bond's median. The formation energy is from the elements' crystals and molecules, whose runs had their own cutoff and k-meshes, with no correction. The electrons' responses are plain r²SCAN's. The spectrum is of independent electrons on a finer mesh, with the empty bands raised by HSE06's shift. Tauc's line is fitted where α is 100,000 to 400,000 per cm. The index is at 1550 nm, from that spectrum alone. The index leaves out the defects' absorption, below the Tauc gap or under 0.25 eV in r²SCAN. A nearly gapless cell's index can be a fifth from the others'.", "check_against_measurements": {"summary": "Against measurements on chalcogenide films and glasses, this method's mean error, and its root-mean-square error in a change, were: density 3% low and 4% (32 cases, and 1 with no value); Young's modulus 14% low and 20% (32 cases); index 7% high and 11% (18 cases); dielectric constant κ 4% high and 24% (8 cases, and 2 with no value); Tauc gap 22% low and 29% (27 cases). Over amorphous materials of all sorts, they were 1% high and 2% for 50 bond lengths, and 1% high and 13% for 53 coordination numbers. Between like materials the Tauc gap did no better than predicting no change. There were too few cases to judge dielectric constant κ. No formation energy or thermal conductivity was compared.", "properties": {"density": {"bar": "met", "least_change_taken_as_resolved": "10%"}, "Young's modulus": {"bar": "missed, with an error in a change of 20%, against a bar of 13% and 44% for predicting no change", "least_change_taken_as_resolved": "22%"}, "refractive index": {"bar": "missed, with an error in a change of 11%, against a bar of 3.5% and 22% for predicting no change", "least_change_taken_as_resolved": "13%"}, "mean bond length": {"bar": "missed, with an error in a change of 2.7% among films, against a bar of 2% and 22% for predicting no change", "least_change_taken_as_resolved": "4%"}, "mean coordination number": {"bar": "missed, with an error in a change of 13% (15% among films), against a bar of 10% and 69% for predicting no change", "least_change_taken_as_resolved": "17%"}}, "failed": {"Tauc gap, between like materials": "an error in a change of 29%, against a bar of 9% and 24% for predicting no change"}}, "atoms_in_the_cell": {"As": 12, "Ge": 32, "Te": 54}, "density_g_per_cm3": 5.323, "youngs_modulus_gpa": 21.898, "mean_coordination": 2.857, "mean_bond_length_angstrom": 2.647, "formation_energy_ev_per_atom": 0.062, "bulk_modulus_gpa": 17.33, "shear_modulus_gpa": 8.491, "failures": [], "structure_from_the_learned_potential": {"cubic_cell_side_angstrom": 14.609, "positions_angstrom": {"As": [[13.042, 0.375, 2.258], [8.555, 8.869, 2.026], [7.399, 0.471, 6.636], [7.163, 14.41, 4.258], [13.819, 11.133, 2.403], [1.055, 2.488, 9.715], [0.831, 10.433, 9.186], [4.891, 2.952, 4.415], [13.275, 1.81, 4.37], [13.155, 1.811, 0.237], [0.052, 9.359, 0.865], [3.89, 4.929, 10.676]], "Ge": [[5.307, 10.289, 8.992], [10.748, 2.42, 0.046], [7.367, 12.045, 12.659], [5.289, 14.26, 9.84], [12.181, 12.154, 7.554], [2.719, 11.463, 1.081], [9.306, 6.443, 9.657], [10.706, 10.715, 4.324], [0.239, 7.038, 6.6], [12.131, 1.721, 10.688], [1.384, 12.63, 13.79], [11.734, 9.799, 10.983], [13.214, 6.093, 14.601], [6.849, 2.796, 6.035], [5.169, 3.236, 9.399], [0.883, 0.129, 2.396], [11.969, 1.317, 8.102], [13.795, 3.968, 1.184], [9.504, 9.336, 7.424], [8.837, 6.45, 14.154], [3.533, 8.539, 5.565], [3.102, 10.918, 10.174], [5.521, 6.451, 11.905], [11.18, 6.969, 13.357], [12.851, 4.806, 8.844], [5.506, 8.938, 11.353], [2.789, 5.467, 8.121], [0.667, 14.526, 10.025], [5.09, 14.497, 7.392], [8.021, 1.849, 3.055], [2.447, 5.188, 14.035], [11.298, 12.406, 11.103]], "Te": [[6.165, 3.466, 2.197], [1.761, 4.078, 1.65], [6.024, 8.398, 2.711], [6.506, 1.621, 10.95], [4.336, 7.726, 7.888], [2.505, 8.955, 1.673], [13.397, 7.502, 2.196], [10.129, 2.577, 12.136], [13.472, 12.57, 0.243], [1.504, 1.607, 4.387], [12.185, 9.443, 7.415], [10.104, 7.679, 3.884], [3.0, 13.537, 11.114], [9.386, 0.553, 1.284], [8.729, 11.341, 6.048], [0.707, 6.808, 9.148], [3.168, 9.538, 12.395], [7.344, 9.503, 13.219], [6.665, 4.633, 7.847], [1.002, 9.284, 5.53], [4.793, 6.315, 14.418], [5.599, 13.579, 13.889], [9.621, 13.311, 12.949], [10.397, 13.571, 8.877], [5.235, 10.337, 4.697], [8.618, 7.228, 6.136], [8.635, 9.132, 9.848], [9.78, 4.552, 1.191], [12.278, 13.071, 5.08], [14.34, 10.316, 11.502], [1.436, 12.29, 3.344], [13.894, 3.499, 11.4], [12.739, 4.215, 3.561], [3.945, 12.241, 6.925], [7.919, 5.284, 11.824], [6.971, 12.286, 10.045], [3.905, 6.409, 4.127], [10.412, 3.43, 8.527], [2.179, 0.405, 0.177], [10.648, 0.78, 5.325], [5.255, 11.999, 1.488], [0.63, 6.811, 13.073], [4.602, 0.383, 3.984], [11.453, 9.535, 13.684], [13.325, 14.149, 11.853], [11.756, 6.779, 10.786], [12.315, 6.453, 6.49], [0.197, 12.838, 7.988], [14.418, 2.892, 7.433], [3.555, 2.018, 7.656], [9.124, 11.417, 2.213], [9.115, 3.434, 4.875], [3.136, 3.201, 12.494], [1.695, 5.155, 5.442]]}}, "structure_relaxed_by_dft": {"cubic_cell_side_angstrom": 14.667, "positions_angstrom": {"As": [[13.052, 0.461, 2.292], [8.653, 8.858, 1.894], [7.417, 0.296, 6.511], [7.039, 14.378, 4.135], [13.921, 11.291, 2.393], [1.273, 2.42, 9.839], [0.626, 10.584, 9.35], [4.86, 2.938, 4.496], [13.429, 1.862, 4.412], [13.191, 1.926, 0.318], [0.083, 9.456, 0.875], [3.985, 4.979, 10.683]], "Ge": [[5.16, 10.28, 9.056], [10.798, 2.561, 0.269], [7.571, 12.149, 12.629], [5.266, 14.21, 9.782], [10.969, 11.955, 7.328], [2.772, 11.598, 0.959], [9.433, 6.159, 9.742], [10.749, 10.638, 4.23], [0.378, 7.253, 6.687], [12.202, 2.17, 11.007], [1.356, 12.761, 13.794], [11.564, 9.727, 11.141], [13.237, 6.152, 0.097], [6.852, 2.66, 6.065], [5.28, 3.186, 9.503], [0.847, 0.215, 2.298], [12.132, 0.819, 7.481], [13.903, 4.061, 1.297], [9.384, 8.912, 7.361], [8.786, 6.482, 14.239], [3.723, 8.621, 5.681], [2.954, 10.92, 10.242], [5.587, 6.551, 11.918], [11.164, 7.02, 13.528], [13.372, 4.945, 8.931], [5.478, 9.065, 11.438], [2.876, 5.382, 8.003], [0.732, 14.579, 10.078], [5.072, 14.444, 7.291], [7.916, 1.801, 2.978], [2.489, 5.341, 14.118], [11.504, 12.534, 10.864]], "Te": [[6.066, 3.461, 2.213], [1.843, 4.107, 1.642], [6.131, 8.601, 2.651], [6.48, 1.447, 11.051], [4.541, 7.61, 7.931], [2.528, 9.114, 1.724], [13.482, 7.643, 2.284], [10.124, 2.682, 12.423], [13.481, 12.701, 0.273], [1.442, 1.845, 4.222], [11.996, 9.441, 7.598], [10.208, 7.612, 3.76], [2.985, 13.477, 11.222], [9.372, 0.582, 1.249], [8.709, 11.166, 6.164], [0.924, 6.843, 9.229], [3.071, 9.534, 12.452], [7.331, 9.637, 13.278], [7.007, 4.39, 7.995], [1.234, 9.534, 5.745], [4.849, 6.49, 14.443], [5.913, 13.758, 13.935], [9.891, 13.292, 12.921], [10.238, 13.966, 8.856], [5.213, 10.555, 4.742], [8.565, 6.969, 5.865], [8.288, 8.619, 9.653], [9.819, 4.717, 1.344], [12.218, 12.971, 5.21], [14.118, 10.453, 11.685], [1.497, 12.467, 3.244], [14.3, 3.612, 11.569], [12.866, 4.278, 3.679], [3.695, 12.265, 6.904], [7.908, 5.238, 11.91], [6.956, 12.227, 10.025], [4.052, 6.581, 4.086], [10.984, 2.954, 8.793], [2.133, 0.496, 0.082], [10.553, 0.674, 5.256], [5.328, 12.077, 1.344], [0.582, 6.922, 13.236], [4.519, 0.377, 4.061], [11.397, 9.576, 13.889], [13.31, 14.479, 11.817], [11.802, 6.85, 10.964], [12.548, 6.497, 6.597], [14.656, 12.901, 8.233], [0.129, 2.997, 7.555], [3.639, 2.011, 7.726], [9.269, 11.424, 2.137], [9.053, 3.347, 4.813], [3.246, 3.347, 12.564], [1.752, 5.407, 5.379]]}}, "run_times": ["melt and quench on a learned NEP in LAMMPS, and an anneal on PET-MAD-S 1.6, 6 runs (96 to 102 atoms): 930 to 1,210 s each on 4 vCPUs (AMD EPYC).", "r²SCAN+rVV10 relaxation in VASP, 6 runs (96 to 102 atoms): 430 to 1,796 s each on 16 vCPUs (AMD EPYC, Intel Xeon).", "r²SCAN response to a field in VASP, 2 runs (96 to 102 atoms): 3,981 to 4,014 s each on 16 vCPUs (AMD EPYC).", "r²SCAN+rVV10 force constants in VASP, 2 runs (96 to 102 atoms): 358 to 721 s each on 16 vCPUs (AMD EPYC, Intel Xeon).", "r²SCAN+rVV10 elastic constants in VASP, 6 runs (96 to 102 atoms): 1,041 to 1,611 s each on 16 vCPUs (AMD EPYC, Intel Xeon).", "HSE06 levels in VASP, 4 runs (96 to 102 atoms): 136 to 322 s each on 16 vCPUs (AMD EPYC, Intel Xeon).", "r²SCAN optical spectrum in VASP, 4 runs (96 to 102 atoms): 328 to 858 s each on 16 vCPUs (AMD EPYC, Intel Xeon).", "r²SCAN response to a field in VASP, with no result, 2 runs: 120 to 154 s each on 16 vCPUs (AMD EPYC, Intel Xeon)."]}